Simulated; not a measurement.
{"formula": "La3Au3Bi4", "space_group": "I-43d", "property": "Raman spectrum", "method": {"name": "harmonic modes at Γ, from force constants by displacements in r²SCAN+rVV10, and Born charges and Raman tensors by perturbation theory in r²SCAN, with Placzek's formula for a powder's areas at 532 nm and 300 K, off resonance", "program": "The DFT code, with our own scripts for the modes, their symmetries and their areas", "known_error": "In our tests on 40 insulators, half of 110 measured Raman lines were met within 1.4%, and nine in ten within 7%."}, "notes": ["Strongest means of largest area. Widths aren't calculated, and a narrow line may stand taller.", "Only a few kinds of bond are examined in naming a mode's motion, so it may also stretch others.", "Polar modes are given at their transverse frequencies, with only the Raman area that is scattered within about 15 cm⁻¹ of those. Their longitudinal and oblique waves scatter at other frequencies, and are left out of the lines, the total and the shares.", "The vibrations are calculated without spin–orbit coupling, which can shift them with such heavy atoms.", "The remaining notes are on the crystal's structure and ground state.", "The ground state's band edges weren't searched for again with spin–orbit coupling, so its gap with that may be too wide. The ground state's two gaps alone don't show whether spin–orbit coupling has inverted the bands.", "Without spin–orbit coupling, the gap in r²SCAN+rVV10 of a compound of Pb, Bi or Po can be far wider than the real one, as it is in PbTe and Bi₂Te₃.", "With spin–orbit coupling a gap in r²SCAN+rVV10 is usually too narrow, unless the bands are inverted, so it needn't be nearer the real one than the gap without."], "caution": "Some of these results are doubtful; see the notes after them.", "structure": {"cell": {"a": 10.334}, "sites": [["La", "12a", 0.375, 0, 0.25], ["Au", "12b", 0.875, 0, 0.25], ["Bi", "16c", 0.0874, 0.0874, 0.0874]], "relaxed_in": "r²SCAN+rVV10", "starting_structure": "a calculated one from the Materials Project"}, "values": {"lines_allowed_by_symmetry": 13, "strongest_line_cm-1": null, "strongest_line_percent_of_area": null, "strongest_line_efficiency_1e-9_per_cm_per_sr": null, "total_efficiency_1e-9_per_cm_per_sr": null, "lines": [{"frequency_cm-1": 46, "symmetry": "T2", "area_percent_of_strongest": null, "kinetic_energy_and_motion": "Au 60%, Bi 25%, La 16%"}, {"frequency_cm-1": 50, "symmetry": "T2", "area_percent_of_strongest": null, "kinetic_energy_and_motion": "Au 58%, Bi 37%"}, {"frequency_cm-1": 57, "symmetry": "E", "area_percent_of_strongest": null, "kinetic_energy_and_motion": "Bi 51%, Au 49%"}, {"frequency_cm-1": 73, "symmetry": "A1", "area_percent_of_strongest": null, "kinetic_energy_and_motion": "Bi 100%"}, {"frequency_cm-1": 77, "symmetry": "E", "area_percent_of_strongest": null, "kinetic_energy_and_motion": "La 66%, Bi 34%"}, {"frequency_cm-1": 85, "symmetry": "T2", "area_percent_of_strongest": null, "kinetic_energy_and_motion": "Bi 63%, Au 23%"}, {"frequency_cm-1": 93, "symmetry": "T2", "area_percent_of_strongest": null, "kinetic_energy_and_motion": "La 72%, Bi 25%"}, {"frequency_cm-1": 102, "symmetry": "T2", "area_percent_of_strongest": null, "kinetic_energy_and_motion": "Bi 44%, Au 39%, La 17%; stretches Au–Bi"}, {"frequency_cm-1": 108, "symmetry": "E", "area_percent_of_strongest": null, "kinetic_energy_and_motion": "Bi 67%, La 33%"}, {"frequency_cm-1": 112, "symmetry": "T2", "area_percent_of_strongest": null, "kinetic_energy_and_motion": "La 76%, Bi 16%"}, {"frequency_cm-1": 117, "symmetry": "T2", "area_percent_of_strongest": null, "kinetic_energy_and_motion": "La 50%, Au 35%; stretches Au–Bi"}, {"frequency_cm-1": 132, "symmetry": "T2", "area_percent_of_strongest": null, "kinetic_energy_and_motion": "Au 41%, Bi 31%, La 27%; stretches Au–Bi"}, {"frequency_cm-1": 132, "symmetry": "E", "area_percent_of_strongest": null, "kinetic_energy_and_motion": "Au 51%, Bi 48%; stretches Au–Bi"}], "optical_modes_by_where_symmetry_allows_them": {"Raman": "A1 + 4E", "Raman and infrared": "8T2", "neither Raman nor infrared": "3A2 + 7T1"}, "mean_electronic_permittivity": 28.42}, "ground_state": {"method": "r²SCAN+rVV10", "program": "dft", "energy_above_hull_meV_per_atom": 0, "magnetic_order": "none"}, "notes_on_the_results": {"notes": ["In r²SCAN+rVV10 the least direct gap is only 0.61 eV, under our limit of 0.7 eV, below which a response of third order depends strongly on the gap, and may not be converged. So the lines' areas are unsettled, and nothing that rests on them counts as a value.", "Its lines under 50 cm⁻¹ aren't counted among the strongest, in the shares or in the efficiencies. They lie close to the laser's own line, and their areas go nearly as the inverse square of an unsure frequency. As calculated, and in percent of the strongest line above 50 cm⁻¹, those areas are 37 at 46 and 27 at 50 cm⁻¹.", "By the unsettled areas, the line of largest area above 50 cm⁻¹, at 108 cm⁻¹ and of symmetry E, has an efficiency of 68617 × 10⁻⁹ per cm and steradian, and 29% of the area of all the transverse lines above 50 cm⁻¹. Together, they have 235075 × 10⁻⁹ per cm and steradian.", "The line at 102 cm⁻¹ is 77% as strong as the strongest, so the calculation's error could make them change places.", "With a least direct gap of only 0.61 eV in r²SCAN+rVV10, the Raman strengths are rough, and in our test a gap of 1.2 eV gave ZnO the wrong strongest line. They grow fast as a gap narrows, so any error in the gap shows in them, and a laser of 2.33 eV that is near the real gap, or above it, gives other strengths, by resonance.", "A separate calculation of its harmonic spectrum, by frozen waves, found no imaginary mode at its own wavevectors."]}, "run_times": {"this_property": ["r²SCAN+rVV10 finite-difference Γ-point phonons with their ground state (20 atoms, 5×5×5 k-mesh): 7.5 min on 16 vCPUs (AMD EPYC).", "r²SCAN DFPT permittivity and Born charges with their ground state (20 atoms, 5×5×5 k-mesh, further k-points of its own for the field's response): 3.4 min on 16 vCPUs (AMD EPYC).", "r²SCAN DFPT Raman tensors and χ⁽²⁾ with their ground state (20 atoms, 3×3×3 k-mesh, 7×7×7 k-mesh for the density and further k-points of its own for the field's response): 41 min on 16 vCPUs (Intel Xeon).", "Together these used 14 vCPU-hours."]}}